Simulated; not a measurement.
{"formula": "As2SeS2", "space_group": "P2_1/c", "property": "point defect", "of": {"defect": "As vacancy", "site": ["As", "4e", 0.288, 0.673, 0.9832]}, "method": {"name": "r²SCAN+rVV10 supercell at one k-point, searched from several starting structures in PBEsol, corrected for its size, and set against HSE06's band edges", "program": "VASP 6.6.1, with our DFT code for the band edges and the permittivity, and pydefect 0.10.1 for the correction"}, "notes": ["Charges from +3 to −3 were calculated, in a supercell of 60 atoms whose images lie 9.5 Å apart. There, at one mean-value k-point, away from Γ, VASP relaxed 32 defect structures with PBEsol, and then, with r²SCAN+rVV10, the best at each charge that the defect held. A relaxation stops, often at its first step in the second functional, once it is predicted to gain under 4 meV more in the first or 8 meV in the second, and that gain is counted. One that runs out of steps may have up to 50 meV left. The size correction (after Kumagai and Oba) uses a static permittivity of 7.8 to 15.4 by axis. Of two sites it is on the one that is lowest at a charge of −3, by 0.24 eV in PBEsol. Its other charges were started only there, and on another site its levels may differ.", "The remaining notes are on the crystal's structure and ground state.", "The gap in r²SCAN+rVV10 is typically 20 to 30% too narrow, by our tests."], "caution": "Some of these results are doubtful; see the notes after them.", "values": {"host_band_gap_eV": 1.79, "stable_charges": [1, -1, -3], "transition_levels": [{"charges": "+1/-1", "above_valence_band_eV": 0.91, "below_conduction_band_eV": 0.88}, {"charges": "-1/-3", "above_valence_band_eV": 1.53, "below_conduction_band_eV": 0.27}], "formation_energy_with_fermi_level_at_valence_band_top_eV": {"+3": 1.08, "+2": 0.65, "+1": 0.41, "0": 1.42, "-1": 2.23, "-2": 3.98, "-3": 5.28}, "formation_energy_with_fermi_level_in_mid_gap_eV": 1.3, "growth_for_these_energies": {"favours_the_defect": "most", "chemical_potentials_from_elements_at_0_K_eV": {"As": -0.35}, "in_equilibrium_with": ["the phases into which the crystal would decompose, in its place", "elemental Se", "solid As₂S₃ from the Materials Project", "solid As₂Se₂S from our own calculations"]}, "opposite_growth": {"chemical_potentials_from_elements_at_0_K_eV": {"As": -0.12}, "in_equilibrium_with": ["the phases into which the crystal would decompose, in its place", "solid As₂S₃ from the Materials Project", "solid As₄S₄ from the Materials Project"], "adds_to_formation_energy_eV": 0.24}, "capture_of_a_carrier": {"charge_before": 0, "captures": "electron", "zero_phonon_line_eV": 0.98, "relaxation_energy_eV": 0.68, "mean_phonon_energy_meV": null, "huang_rhys_factor": null, "classical_barrier_to_nonradiative_capture_eV": null, "emission_peak_if_radiative_eV": null, "emission_width_at_300_K_eV": null}}, "structure": {"cell": {"a": 4.483, "b": 9.459, "c": 11.922, "beta": 107.48}, "sites": [["As", "4e", 0.053, 0.1288, 0.2786], ["As", "4e", 0.288, 0.673, 0.9832], ["Se", "4e", 0.1803, 0.0825, 0.6633], ["S", "4e", 0.0603, 0.7044, 0.5987], ["S", "4e", 0.3688, 0.6313, 0.3831]], "relaxed_in": "r²SCAN+rVV10", "starting_structure": "a calculated one from the Materials Project"}, "ground_state": {"method": "r²SCAN+rVV10", "program": "our DFT code", "energy_above_hull_meV_per_atom": 20, "magnetic_order": "none"}, "notes_on_the_results": {"notes": ["Aligned by the mean electrostatic potential, HSE06's valence-band top lies 0.31 eV below r²SCAN+rVV10's, and its conduction-band bottom 0.25 eV above r²SCAN+rVV10's, whose gap is 1.23 eV with the supercell's settings. Unless it is said below, a deep level stays put while those edges move, so its depth changes by that edge's shift.", "The level (+1/−1) takes more than one electron at once (negative U), and there the charge 0 lies 0.10 eV higher. The level (−1/−3) takes more than one electron at once (negative U), and there the charge −2 lies 0.23 eV higher.", "At a charge of −3, its 2 nearest S (at first 2.26 to 2.29 Å away) move about 0.2 Å outwards, and its nearest Se (at first 2.45 Å away) moves about 0.25 Å inwards. At a charge of −1, one S atom nearby moves 1.3 Å, and then has 1 Se at 2.21 Å and 1 As at 2.27 Å, while one other S atom moves 0.7 Å. At a charge of +1, one Se atom nearby moves 2.2 Å, into the empty site, and then has 2 S at 2.19 to 2.27 Å.", "These energies put the crystal 12 meV per atom above its competing phases of other formulas, which is within the functional's error, so it is taken as level with them, which narrows the chemical potentials' range or fixes them.", "At a charge of 0 the defect can capture an electron from the conduction-band bottom, which frees 0.98 eV. The atoms then rearrange, by 23.6 amu^½ Å in mass-weighted distance, and give 0.68 eV to phonons, so the emission peaks at 0.30 eV. Of that relaxation, 0.09 eV is the correction for the cell's size, mostly for the ions' polarisation beyond it. The motion and its forces are only those within the cell. An atom moves by 1.5 Å or more, so that distance is too long if a like site lies nearer. By the forces that set off that motion, the phonons' mean energy is 10 meV, and so the Huang–Rhys factor is 65. That makes the band 0.20 eV wide at half its height in the cold, and 0.44 eV at 300 K. The two states' parabolas cross 0.03 eV up, which is the classical barrier to capture without light. Any error in HSE06's gap passes into these energies. This capture is at the level (0/−1), 0.81 eV above the valence-band top and 0.98 eV below the conduction-band bottom. That isn't among the levels above, since the state at a charge of 0 misses being stable by 0.10 eV where it comes nearest. In that state, with one unpaired electron and 62% of the atoms' spin on one As, one Se atom nearby moves 2.2 Å, into the empty site, and then has 2 S at 2.18 to 2.28 Å. One pair of parabolas doesn't describe so long a move, so the phonons' energy, the Huang–Rhys factor and the barrier can't be trusted. By these energies so much of what the capture frees goes to phonons that it would hardly give light, so its peak and width are only for information. In our tests in GaN, this method's emission peaks were 0.15 to 0.9 eV too low.", "At a charge of −1 or above, the vacancy's holes can bond the anions around it in many ways. So further starting structures brought those anions together, or moved one towards the empty site. The most promising new structures, if any, were also relaxed in r²SCAN+rVV10, and count where it finds them clearly lower. A still lower one isn't ruled out. That near the conduction-band bottom, and at so high a charge, (−1/−3) may not lie in the gap at all, given the error of the correction for the cell's size.", "With the Fermi level less than 0.03 eV below the conduction-band bottom its energy is below zero, so it would form until it had pushed the Fermi level back.", "At a charge of +3 and +2, where it isn't stable, the last carriers may be the band's own, which only so small a cell holds near the defect. Only the nearest neighbours are listed, so longer bonds may be left out.", "The remaining notes are on the crystal's structure and ground state.", "The crystal's relaxation moved far from the starting structure.", "The crystal lies 20 meV per atom above another structure of this formula, one from our own calculations in space group P2_1/c too but with its atoms arranged differently."], "on_the_method": {"known_error": "This sort of defect wasn't checked systematically, but donors' levels deeper than 0.1 eV were 0.4 eV from measured ones on average, and anion vacancies' 0.6 eV; formation energies were 0.5 eV off for Schottky and Frenkel pairs, nearly all in halides, and a like calculation of neutral oxygen vacancies was 0.8 eV off."}}, "run_times": {"this_property": ["Our DFT code, r²SCAN single point (20 atoms, 20 k-points): 13 s on 4 vCPUs (AMD EPYC).", "Our DFT code, r²SCAN single point (20 atoms, 84 k-points): 14 s on 16 vCPUs (AMD EPYC).", "Our DFT code, r²SCAN single point with band energies, 2 runs (20 atoms, 20 k-points): 9 s (bands at 19 k-points) and 15 s (bands at 63 k-points) on 16 vCPUs (AMD EPYC).", "Our DFT code, HSE06 single point with band energies (20 atoms, 45 k-points, bands at 2 k-points): 3.9 min on 32 vCPUs (AMD EPYC).", "Our DFT code, r²SCAN single point with band energies (20 atoms, 48 k-points, bands at 4 k-points): 9 s on 16 vCPUs (AMD EPYC).", "Our DFT code, r²SCAN DFPT Γ-point phonons, permittivity and Born charges with their ground state (20 atoms, 48 k-points, further k-points of its own for the field's response): 2.5 min on 16 vCPUs (AMD EPYC).", "pydefect, finite-size charge corrections, 44 runs: 2 to 4 s each on 4 vCPUs (AMD EPYC), summing to 2.1 min.", "Its runs, timed or not, include those on the perfect crystal, and any on an element, but not those behind its hull of competing phases."]}}